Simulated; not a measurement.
{"material": "amorphous SiO₂/largely crystalline HfO₂ with an oxide layer of Po, at 10.9×10¹⁴ cations/cm²", "family": "thinner and thicker dipole layers between amorphous silica and largely crystalline hafnia", "design": {"dopant": "Po", "codopant": null, "share": 50, "cations": 12}, "added_cations_1e14_per_cm2": {"Po": 10.88}, "method": "Learned potentials made this structure. NEP89 quenched the two films, and PET-MAD relaxed them, and then, with every mass set to 25 u, melted the middle of the stack at 5000 K, held it at 3200 K for 4.5 ps, cooled it to 1400 K in 9 ps and then to 100 K, and relaxed it. r²SCAN at 500 eV (PAW, Γ point, dipole correction) then relaxed it for up to 12 steps, towards 0.12 eV/Å. Atoms tagged 0 stayed where the potentials put them, and those tagged 2 moved as one body. The undoped stacks' and crystalline oxides' values were calculated beforehand in the DFT code, with the same PAW files. A threshold shift is the vacuum step of a blank, which is the same stack with a layer of HfO₂, less this stack's. The blank's layer has as many cations as this one. What HSE06 adds to the blank is taken from a blank with eight. No cell was tested for whether bonds still join the silica to the hafnia.", "check_against_measurements": "At this dose the method failed its check. With La, Al and Y, mean shifts from the blank were 0.37 V off, where predicting no shift gives 0.29, though the three came out in the measured order. From the stack with no layer, which wasn't the check's zero, they were 0.20 V off. The measured values were interpolated or scaled from other doses, and the other elements and quantities are unchecked at this one. No measured shift was compared for Po.", "limits": "There is no silicon channel, gate metal or fixed charge, and the layer was put at the interface by hand. The potentials have no explicit long-range electrostatics. PET-MAD's energies favour large dipoles more than r²SCAN's do, so it probably exaggerates differences between layers. The slab's free faces can set its gap. The melt's height is fixed by an assumed volume for each oxide, which the added thickness mostly repeats.", "note": "This is one small glass. Its step scatters from glass to glass by 0.6 to 1.2 V, depending on the layer, so only the mean of many is a prediction. A state's shares are as the DFT code divides it among the atoms, and another division would give other shares.", "zero_of_the_shifts": "The blank only adds HfO₂ to HfO₂, which should shift nothing, yet its vacuum step lies 0.41 ± 0.05 V from that of the stack with no layer, for an unknown cause. So the zero of these shifts is unsure by about that much, and those from the blank were mostly more negative than the measured ones.", "threshold_shift_of_all_cells_V": {"mean": -0.994, "standard_error": 0.062, "cells": 125, "mean_from_the_stack_with_no_layer": -0.578}, "r2SCAN": {"vacuum_step_hafnia_less_silica_eV": -0.405, "slab_gap_eV": 1.491, "highest_filled_state_shares": {"Si": 0.01, "O": 0.33, "Hf": 0.04, "Po": 0.61}, "lowest_empty_state_shares": {"Si": 0.03, "O": 0.48, "Hf": 0.02, "Po": 0.47}, "threshold_shift_V": -1.349, "largest_force_left_eV_per_angstrom": 0.899, "dopants": {"Po": {"effective_coordination_number": 3.9, "oxygen_bond_angstrom": 2.117, "share_of_its_oxygens_on_Si": 0.27, "share_of_its_oxygens_on_Hf": 0.63}}, "Si_O_Si_bridges": 39, "oxygens_on_one_Si": 19, "O_O_bonds": 1}, "structure_from_the_learned_potentials": {"cell_angstrom": [10.5, 10.5, 31.0], "elements": "Si O O O O O O O O O Si O Si O O Si Si Si O O O O Si O O O O O Si O O Si O O O Si Si O O O O O O O O Si O Si O O Si Si Si O Si Si Si Si O O Si O O Si O O O Si O O Si O O O Hf Hf Hf O O Hf Hf O O O O Hf O O O Hf O O Hf O O O Hf O O Hf Hf Hf O Hf O O O O Hf O Hf O O O Hf Hf O O O O Hf O Hf O Hf O O O O Hf O O O O O O O Hf O O O O Hf Hf O O Po O Po O O Po Po O O Po O Po O Po Po O O Po O O O O O Po O O O O O O O Po Po O", "tags": "101111111000101100001001001001001111110001001000101111111000110011000111211211111111222211121212121221211221222221112122212122121222112111211222111111111111111111111111111111111111", "positions_angstrom": [[6.938, 4.32, 11.385], [1.604, 3.578, 8.52], [9.016, 1.791, 9.225], [4.528, 2.108, 13.813], [10.21, 6.466, 11.531], [8.436, 9.879, 9.911], [4.839, 9.776, 13.104], [6.064, 4.562, 10.032], [5.514, 9.139, 10.493], [5.848, 6.997, 8.882], [1.526, 3.075, 6.986], [8.261, 9.441, 5.255], [8.639, 10.154, 11.526], [1.726, 1.472, 6.921], [1.416, 1.427, 17.481], [1.802, 1.703, 15.918], [8.939, 3.014, 5.901], [4.393, 4.19, 6.928], [9.164, 0.213, 7.378], [5.529, 4.785, 5.87], [4.012, 0.607, 10.507], [5.599, 0.946, 6.084], [9.341, 0.075, 5.761], [9.41, 1.08, 11.749], [7.541, 5.536, 7.44], [2.897, 3.779, 6.323], [4.295, 4.698, 14.373], [0.413, 10.182, 5.499], [8.28, 0.438, 8.699], [6.067, 3.679, 12.624], [4.138, 5.215, 8.161], [7.196, 8.347, 5.887], [2.076, 5.188, 10.358], [8.39, 6.991, 9.626], [0.273, 3.005, 10.563], [9.294, 2.306, 10.696], [1.467, 9.23, 9.326], [10.389, 5.551, 9.006], [1.435, 9.415, 7.739], [3.192, 10.084, 5.851], [8.231, 4.339, 5.198], [7.536, 5.67, 11.948], [5.116, 2.912, 7.624], [6.744, 0.899, 8.414], [0.35, 8.137, 9.674], [7.1, 5.345, 5.88], [7.702, 2.66, 6.925], [7.386, 6.855, 8.383], [2.968, 8.788, 9.764], [7.171, 6.848, 5.2], [0.762, 4.446, 9.811], [5.037, 5.715, 9.442], [4.538, 3.569, 13.202], [3.241, 10.292, 18.429], [4.289, 9.738, 9.65], [9.96, 6.832, 9.927], [5.95, 9.335, 12.053], [1.708, 10.411, 6.482], [7.702, 8.119, 7.417], [9.097, 1.572, 5.11], [7.444, 9.354, 17.923], [0.84, 4.106, 19.996], [4.488, 10.1, 8.08], [6.295, 1.896, 7.222], [1.118, 0.17, 10.019], [2.178, 9.258, 13.258], [5.653, 8.899, 5.905], [4.717, 10.113, 6.47], [10.487, 3.394, 6.412], [2.643, 6.293, 12.873], [3.069, 5.485, 11.553], [4.279, 6.226, 10.775], [4.672, 5.931, 25.89], [0.978, 5.905, 22.26], [3.293, 0.416, 13.504], [6.11, 9.434, 24.364], [4.14, 4.091, 16.557], [8.133, 10.389, 16.92], [0.994, 8.076, 20.024], [10.132, 9.528, 20.557], [7.151, 3.282, 17.956], [3.454, 7.502, 18.788], [1.55, 2.464, 22.21], [3.282, 6.173, 21.211], [2.23, 5.933, 25.839], [0.86, 2.434, 24.358], [9.922, 9.433, 25.89], [4.996, 0.684, 24.072], [6.442, 5.902, 22.31], [6.869, 0.675, 21.072], [8.642, 3.664, 14.002], [10.244, 7.684, 24.076], [9.838, 0.962, 17.137], [4.997, 7.682, 24.077], [0.335, 9.204, 15.975], [10.246, 4.184, 24.074], [1.992, 7.601, 21.718], [2.23, 2.434, 25.832], [8.299, 2.319, 16.48], [8.776, 4.182, 25.467], [6.113, 2.433, 24.368], [10.392, 4.813, 18.193], [9.922, 5.933, 25.89], [7.032, 7.686, 21.608], [5.827, 7.101, 20.02], [4.996, 4.182, 24.076], [2.271, 0.681, 23.876], [0.94, 9.453, 22.242], [0.861, 5.934, 24.364], [2.23, 9.437, 25.837], [3.524, 4.181, 25.464], [7.481, 2.436, 25.846], [7.524, 4.179, 23.883], [4.131, 1.012, 20.746], [2.205, 4.363, 21.68], [4.176, 5.632, 19.401], [7.523, 0.688, 23.883], [1.064, 0.739, 20.382], [7.523, 7.683, 23.882], [4.671, 9.432, 25.888], [3.524, 0.681, 25.462], [8.579, 4.123, 21.018], [6.11, 5.932, 24.366], [6.329, 2.331, 22.227], [3.525, 7.682, 25.465], [7.48, 9.436, 25.837], [6.25, 9.474, 22.076], [2.274, 4.185, 23.878], [10.242, 9.832, 18.504], [8.775, 7.682, 25.466], [9.924, 2.432, 25.887], [10.244, 0.682, 24.072], [6.238, 3.628, 15.982], [0.251, 1.61, 15.344], [4.671, 2.43, 25.89], [3.786, 3.884, 20.519], [8.832, 0.585, 21.131], [2.451, 0.491, 21.801], [7.481, 5.934, 25.839], [3.345, 9.114, 21.343], [2.991, 4.768, 18.023], [2.273, 7.683, 23.882], [0.861, 9.433, 24.362], [8.776, 0.683, 25.466], [2.074, 1.543, 12.394], [2.358, 7.302, 15.386], [4.552, 9.048, 19.512], [6.444, 7.89, 12.558], [3.189, 1.838, 18.94], [5.674, 4.679, 18.318], [8.811, 8.151, 21.048], [6.576, 4.068, 21.169], [2.328, 1.776, 10.44], [5.99, 8.689, 17.373], [10.094, 6.024, 14.49], [1.271, 8.444, 17.828], [2.532, 3.136, 15.695], [7.258, 2.393, 14.704], [7.006, 7.006, 15.013], [6.826, 6.714, 17.051], [4.156, 6.879, 14.424], [2.75, 0.534, 15.364], [8.404, 4.816, 18.123], [8.213, 7.084, 13.217], [0.1, 4.068, 16.446], [8.281, 7.947, 17.958], [9.303, 8.921, 12.297], [10.364, 4.991, 11.49], [4.662, 2.325, 17.595], [0.146, 4.122, 14.426], [7.062, 10.016, 19.368], [4.637, 6.202, 16.331], [8.093, 3.262, 11.106], [0.353, 6.634, 17.808], [7.145, 10.437, 12.123], [6.84, 2.282, 19.678], [3.547, 3.946, 11.975], [10.029, 2.51, 20.722], [0.834, 8.174, 14.249], [9.531, 2.376, 18.685]]}, "structure_after_r2SCAN": {"cell_angstrom": [10.5, 10.5, 31.0], "elements": "Si O O O O O O O O O Si O Si O O Si Si Si O O O O Si O O O O O Si O O Si O O O Si Si O O O O O O O O Si O Si O O Si Si Si O Si Si Si Si O O Si O O Si O O O Si O O Si O O O Hf Hf Hf O O Hf Hf O O O O Hf O O O Hf O O Hf O O O Hf O O Hf Hf Hf O Hf O O O O Hf O Hf O O O Hf Hf O O O O Hf O Hf O Hf O O O O Hf O O O O O O O Hf O O O O Hf Hf O O Po O Po O O Po Po O O Po O Po O Po Po O O Po O O O O O Po O O O O O O O Po Po O", "tags": "101111111000101100001001001001001111110001001000101111111000110011000111211211111111222211121212121221211221222221112122212122121222112111211222111111111111111111111111111111111111", "positions_angstrom": [[6.982, 4.275, 11.296], [1.604, 3.578, 8.52], [9.079, 1.753, 9.198], [4.481, 1.935, 13.622], [10.268, 6.437, 11.466], [8.376, 9.868, 9.908], [4.673, 9.548, 13.061], [6.152, 4.565, 9.914], [5.492, 9.046, 10.492], [5.848, 6.997, 8.882], [1.526, 3.075, 6.986], [8.261, 9.441, 5.255], [8.563, 10.091, 11.539], [1.726, 1.472, 6.921], [1.314, 1.396, 17.363], [1.783, 1.625, 15.81], [8.939, 3.014, 5.901], [4.393, 4.19, 6.928], [9.164, 0.213, 7.378], [5.529, 4.785, 5.87], [4.037, 0.585, 10.51], [5.599, 0.946, 6.084], [9.341, 0.075, 5.761], [9.344, 1.022, 11.729], [7.541, 5.536, 7.44], [2.897, 3.779, 6.323], [4.496, 4.544, 14.322], [0.413, 10.182, 5.499], [8.28, 0.438, 8.699], [6.084, 3.546, 12.401], [4.138, 5.215, 8.161], [7.196, 8.347, 5.887], [2.12, 5.116, 10.393], [8.414, 6.971, 9.603], [0.314, 2.963, 10.555], [9.338, 2.254, 10.678], [1.466, 9.262, 9.33], [10.48, 5.588, 8.963], [1.435, 9.415, 7.739], [3.192, 10.084, 5.851], [8.231, 4.339, 5.198], [7.549, 5.629, 11.913], [5.116, 2.912, 7.624], [6.744, 0.899, 8.414], [0.326, 8.192, 9.677], [7.1, 5.345, 5.88], [7.702, 2.66, 6.925], [7.386, 6.855, 8.383], [2.956, 8.786, 9.762], [7.171, 6.848, 5.2], [0.767, 4.449, 9.833], [5.068, 5.691, 9.429], [4.659, 3.422, 13.129], [2.962, 10.134, 18.443], [4.296, 9.716, 9.658], [9.991, 6.847, 9.877], [5.883, 9.196, 12.074], [1.708, 10.411, 6.482], [7.702, 8.119, 7.417], [9.097, 1.572, 5.11], [7.312, 9.156, 17.85], [0.8, 3.972, 19.894], [4.488, 10.1, 8.08], [6.295, 1.896, 7.222], [1.142, 0.219, 9.973], [1.882, 9.348, 13.049], [5.653, 8.899, 5.905], [4.717, 10.113, 6.47], [10.487, 3.394, 6.412], [2.745, 6.194, 12.918], [3.139, 5.388, 11.578], [4.331, 6.151, 10.79], [4.532, 5.738, 25.817], [0.837, 5.727, 22.185], [3.233, 0.345, 13.444], [5.971, 9.242, 24.29], [4.159, 3.868, 16.451], [7.968, 10.234, 16.869], [0.872, 7.974, 19.915], [9.974, 9.436, 20.443], [7.338, 3.218, 18.044], [3.336, 7.419, 18.709], [1.397, 2.302, 22.129], [3.092, 6.049, 21.104], [2.091, 5.74, 25.766], [0.721, 2.241, 24.285], [9.783, 9.24, 25.816], [4.856, 0.491, 23.999], [6.262, 5.752, 22.19], [6.767, 0.513, 21.026], [8.758, 3.494, 13.913], [10.105, 7.491, 24.002], [9.748, 0.732, 16.872], [4.857, 7.489, 24.003], [0.274, 9.316, 15.894], [10.107, 3.991, 24.001], [1.802, 7.451, 21.649], [2.091, 2.241, 25.758], [8.304, 2.222, 16.485], [8.637, 3.989, 25.394], [5.974, 2.24, 24.295], [10.482, 4.764, 18.044], [9.783, 5.74, 25.816], [6.932, 7.533, 21.587], [5.598, 7.168, 20.036], [4.856, 3.989, 24.002], [2.132, 0.488, 23.803], [0.772, 9.283, 22.157], [0.722, 5.741, 24.29], [2.091, 9.244, 25.763], [3.384, 3.988, 25.391], [7.342, 2.243, 25.772], [7.384, 3.986, 23.81], [3.909, 0.87, 20.667], [2.085, 4.188, 21.618], [4.108, 5.54, 19.407], [7.384, 0.496, 23.81], [0.918, 0.594, 20.307], [7.383, 7.49, 23.809], [4.532, 9.239, 25.814], [3.385, 0.488, 25.388], [8.357, 3.907, 20.692], [5.971, 5.739, 24.292], [6.136, 2.005, 22.204], [3.386, 7.489, 25.392], [7.341, 9.244, 25.763], [6.11, 9.301, 22.019], [2.134, 3.992, 23.804], [10.157, 9.751, 18.412], [8.636, 7.49, 25.393], [9.785, 2.239, 25.814], [10.105, 0.49, 23.998], [6.181, 3.825, 16.58], [0.288, 1.567, 15.16], [4.532, 2.238, 25.817], [3.745, 3.765, 20.559], [8.745, 0.515, 21.06], [2.284, 0.336, 21.725], [7.342, 5.741, 25.765], [3.21, 8.928, 21.274], [3.08, 4.572, 18.001], [2.134, 7.49, 23.808], [0.721, 9.24, 24.289], [8.637, 0.49, 25.393], [2.023, 1.53, 12.338], [2.425, 7.495, 15.298], [4.436, 8.927, 19.496], [6.405, 7.787, 12.644], [2.954, 1.686, 18.873], [5.939, 4.658, 19.074], [8.707, 8.023, 20.989], [6.334, 3.818, 21.127], [2.367, 1.792, 10.439], [5.884, 8.465, 17.322], [10.094, 5.928, 14.291], [1.292, 8.417, 17.824], [2.544, 3.019, 15.501], [7.71, 1.81, 14.555], [7.078, 6.723, 15.047], [6.807, 6.449, 17.064], [4.197, 6.751, 14.461], [2.717, 0.402, 15.313], [8.513, 4.882, 17.953], [8.206, 6.932, 13.226], [0.161, 4.021, 16.295], [8.213, 7.771, 17.854], [9.229, 8.845, 12.298], [10.364, 4.969, 11.403], [4.347, 2.09, 17.527], [0.162, 4.006, 14.284], [6.977, 9.766, 19.331], [4.523, 6.04, 16.351], [8.182, 3.284, 10.984], [0.478, 6.553, 17.626], [7.058, 10.33, 12.148], [6.661, 2.064, 19.64], [3.577, 3.853, 11.971], [9.868, 2.418, 20.575], [0.792, 8.228, 14.231], [9.422, 2.242, 18.578]]}, "run_times": ["melt and quench of 2 cells with the learned potential PET-MAD, 64 runs (180 atoms): 2,282 to 5,614 s each on 4 vCPUs (AMD EPYC, Intel Xeon).", "r²SCAN relaxation, 125 runs (180 atoms): 620 to 2,383 s each on 16 vCPUs (AMD EPYC, Intel Xeon).", "HSE06 single point, 4 runs (180 atoms): 995 to 1,113 s each on 16 vCPUs (AMD EPYC)."]}